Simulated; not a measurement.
{"formula": "HgCd2Se2S", "space_group": "Cmc2_1", "property": "spontaneous polarisation and its reversal", "method": {"name": "r²SCAN+rVV10, by the Berry phase along a path from a relaxed non-polar structure, at 0 K", "program": "The DFT code, with our own scripts for that structure, the path, the branch and the barrier", "known_error": "In our tests on 22 ferroelectric phases, the polarisation at 0 K was typically 28% from the one measured at finite temperature and usually too high, by half or more in all five with barriers under 5 meV per atom. At worst it was 6.6 times the measured one in SrBi₂Ta₂O₉ and 3.5 times in Sn₂P₂S₆, or 1.9 and 2.3 times other published values, which we took up only after seeing those misses. No measurement tests the barrier or the field."}, "notes": ["The polarisation is the change from the reference, a non-polar structure halfway to the reversed crystal, on the one branch that the Berry phase follows over 7 points of a path from there to the crystal, which are interpolated and not relaxed. It is the charge that this route carries, and one that moves other atoms, or turns whole molecules, can give another size or the opposite sign.", "The reference was relaxed with its symmetry held, and is given with its own axes, origin and order of sites.", "The shifts of the crystal's sites run from the reference to the crystal, and are measured from the mean of the S atoms.", "The reference is the top of the path. Another route could be easier.", "The ideal field comes from the path's steepest slope of the energy against the polarisation, with the whole crystal turning over at once. Real crystals switch at far lower fields, by moving the walls between domains, if they don't break down first.", "The search went on to far references, which take a large shear, or a shift of over 1.2 Å for some atom or 0.56 Å as a root mean square.", "Of three far references that were found, DFT was given only the one that a learned potential, PET-OMat, chose after relaxing each itself. No value here is the potential's.", "Spin–orbit coupling, which the path leaves out, may narrow the gap along it, and if it closes the gap the polarisation doesn't hold.", "The tests that give the known error had no compound of Hg.", "Beside a near reference, a far one is taken for the top of the polar well only where a firm path with a low barrier leads to it.", "The remaining notes are on the crystal's structure and ground state.", "Without spin–orbit coupling, a narrow gap in r²SCAN+rVV10 of a compound of Sb, Te, Hg or Tl can be too wide as well as too narrow."], "structure": {"cell": {"a": 12.792, "b": 7.381, "c": 6.971}, "sites": [["Hg", "4a", 0, 0.1589, 0], ["Cd", "8b", 0.162, 0.328, 0.4823], ["Se", "8b", 0.166, 0.3331, 0.8616], ["S", "4a", 0, 0.1644, 0.3664]], "relaxed_in": "r²SCAN+rVV10", "starting_structure": "a calculated one from the Alexandria database"}, "values": {"spontaneous_polarisation_μC_per_cm2": 50.2, "switching_barrier_upper_bound_meV_per_atom": 88.3, "polar_well_depth_upper_bound_meV_per_atom": 88.3, "ideal_switching_field_upper_bound_MV_per_cm": 20.1, "its_components_along_the_axes_μC_per_cm2": {"c": 50.2}, "quanta_between_branches_μC_per_cm2": {"c": 33.9}, "shifts_along_the_polarisation_Å": {"Hg": 0.93, "Cd": 0.81, "Se": -0.03, "S": 0.0}, "reference_band_gap_eV": 0.43, "reference_energy_above_the_crystal_meV_per_atom": 88.3, "reference_structure": {"space_group": "Cmcm", "cell": {"a": 13.462, "b": 7.796, "c": 6.033}, "sites": [["Hg", "4c", 0, 0.1539, 0.25], ["Cd", "8g", 0.1618, 0.6721, 0.25], ["Se", "8g", 0.1656, 0.3331, 0.25], ["S", "4c", 0, 0.8338, 0.25]]}}, "ground_state": {"method": "r²SCAN+rVV10", "program": "dft", "energy_above_hull_meV_per_atom": 29, "magnetic_order": "none"}, "notes_on_the_results": {"notes": ["The path has a gap at every point that was calculated.", "A far one, in space group I4/mmm, lies 83.8 meV per atom above the crystal. It gives no polarisation, since it has no gap, or one under 0.15 eV, in r²SCAN+rVV10 (whose gaps are usually too narrow)."]}, "run_times": {"this_property": ["r²SCAN+rVV10 relaxation, 4 runs (12 atoms): from 12 s (75 k-points, 3 steps) to 20 s (200 k-points, 5 steps) on 16 vCPUs (AMD EPYC), summing to 64 s.", "r²SCAN+rVV10 single point (12 atoms, 120 k-points): 16 s on 4 vCPUs (AMD EPYC).", "r²SCAN+rVV10 single point (12 atoms, 324 k-points): 14 s on 16 vCPUs (AMD EPYC).", "r²SCAN+rVV10 single point with band energies (12 atoms, 80 k-points, bands at 84 k-points): 10 s on 16 vCPUs (AMD EPYC).", "r²SCAN+rVV10 single point with band energies (12 atoms, 80 k-points, bands at 8 k-points): 21 s on 4 vCPUs (AMD EPYC).", "r²SCAN+rVV10 single point with Berry-phase polarisation, 7 runs (12 atoms, 80 k-points): 65 to 85 s each on 4 vCPUs (AMD EPYC), summing to 8.7 min.", "The learned potential PET-OMat, screening of polarisation-switching paths (12 atoms, 3 paths): 21 s on 4 vCPUs (AMD EPYC).", "Together these used 62 vCPU-minutes."]}}